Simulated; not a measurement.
{"formula": "K2Ti6O13", "space_group": "C2/m", "property": "dielectric response", "method": {"name": "r²SCAN perturbation theory, at 0 K", "program": "dft", "known_error": "In our tests against measurements, in r²SCAN, electronic permittivities under 5, in transition metals' compounds, were typically 10% off (4 crystals), and static ones from 20 to 40 were 16% off (20, mostly measured at room temperature)."}, "notes": ["The indices and the reflectance, at normal incidence, hold well below the gap and above the vibrations, and the polarisability is by Clausius and Mossotti's relation. A single permittivity is a mean over directions, and the single index and the reflectance follow from the mean electronic permittivity. The principal indices are listed lowest first, and the birefringence is their spread.", "Tensors have x along a and y in the plane of a and b, and a Born tensor is that of the atom at its site's listed position, with a row for each direction of the field. An element's sites are numbered in the structure's order.", "The listed frequencies are harmonic, at Γ and transverse, with each degenerate set given once. Stability away from Γ wasn't calculated.", "The remaining notes are on the crystal's structure and ground state.", "In a wide-gap oxide of Ti, V, Nb, Ta, Mo or W, the gap in r²SCAN is typically 0 to 15% below the measured edge of absorption, by our tests."], "caution": "Some of these results are doubtful; see the notes after them.", "structure": {"cell": {"a": 15.625, "b": 3.787, "c": 9.138, "beta": 99.81}, "sites": [["K", "4i", 0.4545, 0, 0.2448], ["Ti", "4i", 0.1146, 0, 0.0965], ["Ti", "4i", 0.1709, 0, 0.4376], ["Ti", "4i", 0.2319, 0, 0.7761], ["O", "2a", 0, 0, 0], ["O", "4i", 0.0779, 0, 0.2908], ["O", "4i", 0.1346, 0, 0.6159], ["O", "4i", 0.1669, 0, 0.9157], ["O", "4i", 0.2392, 0, 0.2406], ["O", "4i", 0.2965, 0, 0.5716], ["O", "4i", 0.3581, 0, 0.887]], "relaxed_in": "r²SCAN", "starting_structure": "a measured one from the Crystallography Open Database"}, "values": {"static_permittivity": 33.1, "electronic_permittivity": 4.79, "ionic_permittivity": 28.3, "refractive_index": 2.19, "principal_refractive_indices": [2.052, 2.202, 2.304], "birefringence": 0.252, "reflectance_below_the_gap": 0.139, "electronic_polarisability_Å3_per_formula_unit": 35.5, "static_permittivity_tensor": [[17.2, 0, 0.6], [0, 37.4, 0], [0.6, 0, 44.7]], "electronic_permittivity_tensor": [[4.21, 0, 0.04], [0, 4.85, 0], [0.04, 0, 5.31]], "born_charges_e": [{"site": "K", "mean": 1.27, "tensor": [[1.57, 0, 0], [0, 1.22, 0], [-0.04, 0, 1.03]]}, {"site": "Ti1", "mean": 6.51, "tensor": [[6.14, 0, 0.8], [0, 6.55, 0], [-0.47, 0, 6.85]]}, {"site": "Ti2", "mean": 4.88, "tensor": [[2.69, 0, 0.38], [0, 5.24, 0], [0.65, 0, 6.72]]}, {"site": "Ti3", "mean": 5.1, "tensor": [[4.2, 0, -0.89], [0, 5.32, 0], [0.1, 0, 5.77]]}, {"site": "O1", "mean": -3.27, "tensor": [[-6.22, 0, -2.62], [0, -1.07, 0], [-2.16, 0, -2.53]]}, {"site": "O2", "mean": -2.6, "tensor": [[-1.98, 0, -0.79], [0, -1.26, 0], [-0.74, 0, -4.56]]}, {"site": "O3", "mean": -2.43, "tensor": [[-1.48, 0, 0.22], [0, -1.12, 0], [-0.13, 0, -4.68]]}, {"site": "O4", "mean": -2.81, "tensor": [[-3.02, 0, 2.24], [0, -1.22, 0], [2.59, 0, -4.19]]}, {"site": "O5", "mean": -2.71, "tensor": [[-1.67, 0, -0.14], [0, -4.43, 0], [-0.1, 0, -2.04]]}, {"site": "O6", "mean": -2.6, "tensor": [[-1.38, 0, 0.02], [0, -4.42, 0], [-0.21, 0, -2.0]]}, {"site": "O7", "mean": -2.97, "tensor": [[-1.96, 0, -0.52], [0, -5.33, 0], [-0.56, 0, -1.63]]}], "infrared_active_frequencies_cm-1": [93, 115, 139, 140, 159, 183, 216, 228, 235, 243, 259, 273, 282, 295, 297, 308, 330, 381, 415, 423, 450, 472, 482, 498, 570, 606, 645, 698, 746, 918], "permittivity_that_each_adds": [1.64, 2.83, 0.27, 0.23, 1.15, 1.27, 0.85, 8.18, 0.24, 1.22, 0.23, 2.42, 1.56, 0.12, 0.02, 0.18, 0.23, 0.32, 0.99, 2.55, 0.01, 0.03, 0.24, 0.5, 0.23, 0.0, 0.43, 0.31, 0.03, 0.03], "other_optical_frequencies_cm-1": [93, 114, 117, 136, 143, 179, 189, 197, 226, 230, 246, 274, 277, 295, 301, 334, 335, 365, 385, 396, 437, 456, 507, 513, 563, 617, 633, 668, 751, 847], "highest_polar_longitudinal_frequency_cm-1": 955}, "ground_state": {"method": "r²SCAN", "program": "dft", "energy_above_hull_meV_per_atom": 0, "magnetic_order": "none"}, "notes_on_the_results": {"notes": ["The k-mesh may be coarse for the vibrations. It wasn't refined further, since a small error in their forces would change the static permittivity by under 4%.", "Of the 28.3 that the ions add to the mean permittivity, 8.18 comes from the vibration at 228 cm⁻¹ (kinetic energy 54% O and 45% Ti), 2.83 from that at 115 cm⁻¹ (77% Ti and 21% O) and 2.55 from that at 423 cm⁻¹ (90% O and 10% Ti). The lowest vibration that adds 0.1 or more is at 93 cm⁻¹ (84% K), and adds 1.64. The polar vibrations' mean frequency, weighted by what each adds and taken over inverse squares, is 188 cm⁻¹.", "The lowest optical vibration's kinetic energy is 78% K and 14% Ti, and the highest one's 84% O and 16% Ti.", "The structure's symmetry forbids piezoelectricity."]}, "run_times": {"this_property": ["r²SCAN DFPT Γ-point phonons, permittivity and Born charges with their ground state (21 atoms, 36 k-points, further k-points of its own for the field's response): 6 s on one H100 GPU."]}}